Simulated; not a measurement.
{"formula": "C6HF3N4", "space_group": "P2_12_12_1", "property": "relaxed structure and formation energy", "method": {"name": "r²SCAN+rVV10", "program": "dft", "known_error": "On molecular and organic crystals with hydrogen in our tests, none with a Hubbard U, it put 14 formation energies 0.1 eV per atom below their measured enthalpies, and made volumes 5% too small, on average. Its competing phases and elements may have used any of our builds. Put on one zero, their energies agreed within 0.13 meV per atom in nine of ten, but about one magnetic run in fifty ended in another state."}, "notes": ["The hull is built from a list of measured and predicted phases of these elements, in the same method. Most of those were relaxed by a learned potential and then loosely by DFT, which in a few left the potential's cell as it was.", "The cohesive energy is relative to free atoms, and not to free molecules.", "An organic compound can lie far above the hull and still keep, since its bonds change only over high barriers.", "The groups are judged by their atoms' distances, and leave out bonds to metals.", "A label such as C1 counts that element's sites, in the structure's order.", "The formation energy is relative to graphite, H₂ molecules, N₂ molecules and F₂ molecules.", "Our list of phases has no other structure of this formula, so none was compared.", "In a crystal of molecules, the gap in r²SCAN+rVV10 was typically 35 to 45% narrower than by G₀W₀ in our tests."], "structure": {"cell": {"a": 6.168, "b": 7.752, "c": 14.514}, "sites": [["C", "4a", 0.0648, 0.0677, 0.29], ["C", "4a", 0.0855, 0.4808, 0.0832], ["C", "4a", 0.0903, 0.3254, 0.5936], ["C", "4a", 0.1209, 0.3853, 0.0027], ["C", "4a", 0.2088, 0.6099, 0.1247], ["C", "4a", 0.2315, 0.0878, 0.2157], ["H", "4a", 0.2069, 0.8654, 0.3711], ["N", "4a", 0.0775, 0.7771, 0.9307], ["N", "4a", 0.0875, 0.956, 0.3601], ["N", "4a", 0.1114, 0.6631, 0.2039], ["N", "4a", 0.1528, 0.3053, 0.9369], ["F", "4a", 0.0992, 0.0155, 0.7312], ["F", "4a", 0.1504, 0.0515, 0.1321], ["F", "4a", 0.1966, 0.7489, 0.7131]], "relaxed_in": "r²SCAN+rVV10", "before_relaxation": {"source": "a measured one from the Crystallography Open Database", "space_group": "P2_12_12_1", "cell": {"a": 6.327, "b": 7.943, "c": 14.558}, "sites": [["C", "4a", 0.0699, 0.0697, 0.2916], ["C", "4a", 0.0819, 0.4808, 0.0842], ["C", "4a", 0.104, 0.3275, 0.5926], ["C", "4a", 0.1218, 0.3837, 0.004], ["C", "4a", 0.1985, 0.608, 0.1242], ["C", "4a", 0.2324, 0.0879, 0.2175], ["H", "4a", 0.187, 0.8786, 0.3663], ["N", "4a", 0.0578, 0.7804, 0.9322], ["N", "4a", 0.0894, 0.9575, 0.3605], ["N", "4a", 0.101, 0.6636, 0.2026], ["N", "4a", 0.1582, 0.3035, 0.9405], ["F", "4a", 0.1039, 0.0135, 0.7329], ["F", "4a", 0.1536, 0.0522, 0.1349], ["F", "4a", 0.1957, 0.7542, 0.714]]}}, "values": {"formation_energy_eV_per_atom": -0.321, "energy_above_hull_meV_per_atom": 300, "cohesive_energy_eV_per_atom": 5.35, "band_gap_eV": 3.59, "gap_is_direct": false, "least_direct_gap_eV": 3.62, "density_g_per_cm3": 1.78, "volume_Å3_per_atom": 12.39, "magnetic_order": "none", "covalent_groups_of_non_metals_per_formula_unit": {"C6HF3N4": 1}, "dimensions_of_bonding": 0, "is_polar": false, "nearest_neighbours_Å": {"H–N": 1.03, "C–N": 1.15, "C–F": 1.33}, "neighbours": {"C1": "2 N at 1.32 and 1.34 Å (113° apart) and 1 C at 1.50 Å", "C2 and C5": "1 N at 1.36 Å and 2 C at 1.39 to 1.41 Å", "C3 and C4": "1 N at 1.15 to 1.16 Å and 1 C at 1.40 to 1.41 Å (N–C–C 178 to 179°)", "C6": "3 F (1 at 1.33 and 2 at 1.34 Å) and 1 C at 1.50 Å", "H": "1 N at 1.03 Å, facing 1 N at 1.85 Å (N–H···N 155°)", "N1 and N4": "1 C at 1.15 to 1.16 Å", "N2": "1 H at 1.03 Å and 2 C at 1.34 and 1.36 Å (C–N–C 107°)", "N3": "2 C at 1.32 and 1.36 Å (105° apart)", "F1, F2 and F3": "1 C at 1.33 to 1.34 Å"}, "lowest_mixture_of_other_formulas": [{"formula": "C", "share_of_atoms": 0.385}, {"formula": "N2", "space_group": "P4_2/mnm", "share_of_atoms": 0.276, "formation_energy_eV_per_atom": -0.047, "structure_is_from": "the Materials Project"}, {"formula": "CF4", "space_group": "C2/c", "share_of_atoms": 0.217, "formation_energy_eV_per_atom": -2.036, "structure_is_from": "the Materials Project"}, {"formula": "NH4(HF)3F", "space_group": "R3c", "share_of_atoms": 0.122, "formation_energy_eV_per_atom": -1.365, "structure_is_from": "the Materials Project"}], "energy_above_that_mixture_meV_per_atom": 300}, "measured": ["Measured at 110 K: a = 6.327 Å, b = 7.943 Å and c = 14.558 Å (McOwen et al., The Journal of Physical Chemistry C, 2014; COD 1514245). The relaxed volume is 5.1% smaller. In the measured cell, the relaxed fractional coordinates put every atom within 0.18 Å of its measured place.", "Measured: volume 13.06 Å³/atom (110 K, diffraction)."], "notes_on_the_results": {"notes": ["DFT reaches this structure both by itself and after a learned potential has taken the relaxation's first steps. No distortion of lower symmetry was looked for, except any that an order of spins or orbitals brings, so the crystal may be unstable against one.", "Its volume ends 5% smaller than in the measured structure from which it began. The calculation leaves out thermal and zero-point expansion.", "The strongest bonds, judged by their lengths, form separate C₆HN₄F₃ groups, and the shortest contact between those is H–N at 1.85 Å. Between atoms other than H it is F–F at 2.69 Å.", "The relaxed crystal is itself among the listed phases, and the Materials Project or the COD lists a sample in its space group.", "No moments survive from a start with parallel spins.", "The band gap is indirect, from Γ to a point near k = (0, 0.42, 0). The least direct gap lies at a point near k = (0, 0.42, 0). Here k is in the reciprocal axes of the conventional cell."]}, "run_times": {"relaxation_and_ground_state": ["The learned potential PET-MAD, first guess at the structure, which DFT may not use (56 atoms): 23 s on 4 vCPUs (AMD EPYC).", "r²SCAN+rVV10 single point, 2 runs (56 atoms, 18 k-points, spin-polarised): 27 to 30 s each on 16 vCPUs (Intel Xeon).", "r²SCAN+rVV10 relaxation, 5 runs (56 atoms): from 22 s (18 k-points, 2 steps) to 99 s (18 k-points, 12 steps) on 16 vCPUs (Intel Xeon), summing to 3.5 min.", "r²SCAN+rVV10 single point with band energies, 3 runs (56 atoms, 18 k-points): from 28 s (bands at 7 k-points) to 36 s (bands at 8 k-points) on 16 vCPUs (Intel Xeon), summing to 1.7 min.", "Together these used 99 vCPU-minutes."]}}